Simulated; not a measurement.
{"formula": "Pd2GaAl2", "space_group": "P-3m1", "property": "Bader charges", "method": {"name": "r²SCAN, with Bader's analysis of the density", "program": "our DFT code", "known_error": "In our tests on over 100 crystals, our DFT code's and VASP's mean charges of an element differed by 0.01 e in the median, and by about 0.3 e at most, in perchlorates, where our DFT code's match a calculation with all the electrons."}, "notes": ["A Bader charge is not an oxidation state: in a salt it's usually smaller, and in an alloy it also counts how the atoms share the space.", "Our own script averages the atoms' charges, and gives any maximum of the density on a bond between two like atoms of a non-metal or metalloid to those atoms.", "Electrons between the atoms, as in an electride, count as an atom's unless the density has a maximum there."], "structure": {"cell": {"a": 4.218, "c": 5.185}, "sites": [["Pd", "2d", "1/3", "2/3", 0.161], ["Ga", "1a", 0, 0, 0], ["Al", "2d", "1/3", "2/3", 0.6456]], "relaxed_in": "r²SCAN", "starting_structure": "a calculated one from the Alexandria database"}, "values": {"mean_charges_e": {"Pd": -1.98, "Ga": 0.45, "Al": 1.75}, "mean_basin_volumes_Å3": {"Pd": 24.8, "Ga": 13.8, "Al": 8.2}}, "ground_state": {"method": "r²SCAN", "program": "our DFT code", "energy_above_hull_meV_per_atom": 33, "magnetic_order": "none"}, "run_times": {"this_property": ["Our DFT code, r²SCAN single point with Bader charges (5 atoms, 1,152 k-points): 17 s on 4 vCPUs (AMD EPYC)."]}}